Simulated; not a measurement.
{"series": "Wet etching by HF, with 3 further water molecules: Si–GeH₃, with GeH₃ or OSiH₃ on the centre", "what_changes": "the number of OSiH₃ groups on the centre", "about": "These values are gathered from the members' own records, and the series may have further members that aren't given here. A pair of members is compared in the methods that have both. The methods disagree on it if two put it in opposite orders, each by more than any stated margin, and it's otherwise too close to tell if one is within that margin. Signs are counted likewise. A percentage is null where the mean size is within the margin. Agreement between methods doesn't show that they're right.", "quantities": [{"quantity": "the free-energy barrier at 25 °C, in kJ/mol, as the largest rise from the separate reactants, their complex or an intermediate", "methods_and_checks": ["Each cluster is a free molecule, whose name gives the bond that breaks after a dash, or as atoms 1 and 2 of its SMILES, and one step's rate isn't a film's etch rate. The functionals' values are def2-TZVPD single points by PySCF 2.15.1, in SMD water unless another continuum is named, on B3LYP-D4's structures, which a learned potential proposed, and with B3LYP-D4's vibrations. Any CCSD(T) is Psi4 1.11's DLPNO, with MP2's correction to the basis limit and ωB97M-V's solvation. The separate reactants are the cluster alone, and the etchant with its waters, each at 1 mol/L but for water, which is pure. Every method's barrier is along the path whose top is the lowest found by ωB97M-V, though it may start from a minimum beside that path, and every method's highest free energy is on that same path, which needn't be the lowest by the other methods. These calculations missed their check against measurements. ωB97M-V's barriers are 13 kJ/mol (17%) off on average for molecules in water, and order 49 of 53 clearly different pairs rightly, but its differences are about as far off as the measured ones are large. Against films' etch rates it's 27 kJ/mol (30%) off for Si, Ge and their compounds, and 44 (54%) too low for metals' oxides. It orders only 24 of 35 clear pairs of films rightly, and wrongly makes nitride faster than silica in dilute HF, and Ge slower than Si in H₂O₂."], "members": [{"member": "Si(GeH₃)₃–GeH₃", "note": "Associative. Its record lists a doubt.", "ωB97M-V": 123.2, "PBE0-D3(BJ)": 131.9, "r²SCAN-D4": 125.3, "LC-ωPBE-D3(BJ)": 144.1, "ωB97M-V in C-PCM": 143.8}, {"member": "Si(OSiH₃)(GeH₃)₂–GeH₃", "note": "Associative.", "ωB97M-V": 75.6, "PBE0-D3(BJ)": 86.3, "r²SCAN-D4": 80.7, "LC-ωPBE-D3(BJ)": 95.7, "ωB97M-V in C-PCM": 92.0}, {"member": "Si(OSiH₃)₂(GeH₃)–GeH₃", "note": "Associative.", "ωB97M-V": 65.1, "PBE0-D3(BJ)": 68.0, "r²SCAN-D4": 59.7, "LC-ωPBE-D3(BJ)": 76.6, "ωB97M-V in C-PCM": 85.8}, {"member": "Si(OSiH₃)₃–GeH₃", "note": "Associative. Its record lists a doubt.", "ωB97M-V": 77.6, "PBE0-D3(BJ)": 83.2, "r²SCAN-D4": 73.1, "LC-ωPBE-D3(BJ)": 94.7, "ωB97M-V in C-PCM": 92.6}], "agreement": {"margin": 4.0, "all methods": {"on_each_member's_sign": {"agree": 4, "disagree": 0}, "on_each_pair's_order": {"agree": 5, "disagree": 0, "too_close_to_tell": 1}}, "PBE0-D3(BJ) against ωB97M-V": {"on_each_member's_sign": {"agree": 4, "disagree": 0}, "on_each_pair's_order": {"agree": 5, "disagree": 0, "too_close_to_tell": 1}, "mean_difference": 6.98, "mean_absolute_difference_as_percent_of_the_mean_size": 8.2, "mean_absolute_difference_in_changes_between_members_as_percent_of_their_mean_size": 15.0}, "r²SCAN-D4 against ωB97M-V": {"on_each_member's_sign": {"agree": 4, "disagree": 0}, "on_each_pair's_order": {"agree": 5, "disagree": 0, "too_close_to_tell": 1}, "mean_difference": -0.675, "mean_absolute_difference_as_percent_of_the_mean_size": 5.0, "mean_absolute_difference_in_changes_between_members_as_percent_of_their_mean_size": 21.6}, "LC-ωPBE-D3(BJ) against ωB97M-V": {"on_each_member's_sign": {"agree": 4, "disagree": 0}, "on_each_pair's_order": {"agree": 5, "disagree": 0, "too_close_to_tell": 1}, "mean_difference": 17.4, "mean_absolute_difference_as_percent_of_the_mean_size": 20.4, "mean_absolute_difference_in_changes_between_members_as_percent_of_their_mean_size": 17.7}, "ωB97M-V in C-PCM against ωB97M-V": {"on_each_member's_sign": {"agree": 4, "disagree": 0}, "on_each_pair's_order": {"agree": 5, "disagree": 0, "too_close_to_tell": 1}, "mean_difference": 18.2, "mean_absolute_difference_as_percent_of_the_mean_size": 21.3, "mean_absolute_difference_in_changes_between_members_as_percent_of_their_mean_size": 12.1}}}, {"quantity": "the path's highest free energy above the separate reactants at 25 °C, in kJ/mol", "methods_and_checks": ["Each cluster is a free molecule, whose name gives the bond that breaks after a dash, or as atoms 1 and 2 of its SMILES, and one step's rate isn't a film's etch rate. The functionals' values are def2-TZVPD single points by PySCF 2.15.1, in SMD water unless another continuum is named, on B3LYP-D4's structures, which a learned potential proposed, and with B3LYP-D4's vibrations. Any CCSD(T) is Psi4 1.11's DLPNO, with MP2's correction to the basis limit and ωB97M-V's solvation. The separate reactants are the cluster alone, and the etchant with its waters, each at 1 mol/L but for water, which is pure. Every method's barrier is along the path whose top is the lowest found by ωB97M-V, though it may start from a minimum beside that path, and every method's highest free energy is on that same path, which needn't be the lowest by the other methods. These calculations missed their check against measurements. ωB97M-V's barriers are 13 kJ/mol (17%) off on average for molecules in water, and order 49 of 53 clearly different pairs rightly, but its differences are about as far off as the measured ones are large. Against films' etch rates it's 27 kJ/mol (30%) off for Si, Ge and their compounds, and 44 (54%) too low for metals' oxides. It orders only 24 of 35 clear pairs of films rightly, and wrongly makes nitride faster than silica in dilute HF, and Ge slower than Si in H₂O₂."], "members": [{"member": "Si(GeH₃)₃–GeH₃", "ωB97M-V": 123.2, "PBE0-D3(BJ)": 131.9, "r²SCAN-D4": 125.3, "LC-ωPBE-D3(BJ)": 144.1, "ωB97M-V in C-PCM": 143.8}, {"member": "Si(OSiH₃)(GeH₃)₂–GeH₃", "ωB97M-V": 75.6, "PBE0-D3(BJ)": 86.3, "r²SCAN-D4": 80.7, "LC-ωPBE-D3(BJ)": 95.7, "ωB97M-V in C-PCM": 92.0}, {"member": "Si(OSiH₃)₂(GeH₃)–GeH₃", "ωB97M-V": 65.1, "PBE0-D3(BJ)": 68.0, "r²SCAN-D4": 59.7, "LC-ωPBE-D3(BJ)": 76.6, "ωB97M-V in C-PCM": 85.8}, {"member": "Si(OSiH₃)₃–GeH₃", "ωB97M-V": 77.6, "PBE0-D3(BJ)": 83.2, "r²SCAN-D4": 73.1, "LC-ωPBE-D3(BJ)": 94.7, "ωB97M-V in C-PCM": 92.6}], "agreement": {"margin": 4.0, "all methods": {"on_each_member's_sign": {"agree": 4, "disagree": 0}, "on_each_pair's_order": {"agree": 5, "disagree": 0, "too_close_to_tell": 1}}, "PBE0-D3(BJ) against ωB97M-V": {"on_each_member's_sign": {"agree": 4, "disagree": 0}, "on_each_pair's_order": {"agree": 5, "disagree": 0, "too_close_to_tell": 1}, "mean_difference": 6.98, "mean_absolute_difference_as_percent_of_the_mean_size": 8.2, "mean_absolute_difference_in_changes_between_members_as_percent_of_their_mean_size": 15.0}, "r²SCAN-D4 against ωB97M-V": {"on_each_member's_sign": {"agree": 4, "disagree": 0}, "on_each_pair's_order": {"agree": 5, "disagree": 0, "too_close_to_tell": 1}, "mean_difference": -0.675, "mean_absolute_difference_as_percent_of_the_mean_size": 5.0, "mean_absolute_difference_in_changes_between_members_as_percent_of_their_mean_size": 21.6}, "LC-ωPBE-D3(BJ) against ωB97M-V": {"on_each_member's_sign": {"agree": 4, "disagree": 0}, "on_each_pair's_order": {"agree": 5, "disagree": 0, "too_close_to_tell": 1}, "mean_difference": 17.4, "mean_absolute_difference_as_percent_of_the_mean_size": 20.4, "mean_absolute_difference_in_changes_between_members_as_percent_of_their_mean_size": 17.7}, "ωB97M-V in C-PCM against ωB97M-V": {"on_each_member's_sign": {"agree": 4, "disagree": 0}, "on_each_pair's_order": {"agree": 5, "disagree": 0, "too_close_to_tell": 1}, "mean_difference": 18.2, "mean_absolute_difference_as_percent_of_the_mean_size": 21.3, "mean_absolute_difference_in_changes_between_members_as_percent_of_their_mean_size": 12.1}}}, {"quantity": "the free energy of the whole reaction with the neutral reagent, between separate molecules with no explicit water at 25 °C, in kJ/mol", "methods_and_checks": ["Each cluster is a free molecule, whose name gives the bond that breaks after a dash, or as atoms 1 and 2 of its SMILES, and one step's rate isn't a film's etch rate. The functionals' values are def2-TZVPD single points by PySCF 2.15.1, in SMD water unless another continuum is named, on B3LYP-D4's structures, which a learned potential proposed, and with B3LYP-D4's vibrations. Any CCSD(T) is Psi4 1.11's DLPNO, with MP2's correction to the basis limit and ωB97M-V's solvation. The separate reactants are the cluster alone, and the etchant with its waters, each at 1 mol/L but for water, which is pure.", "Against eight measured equilibria, ωB97M-V's net reactions are 28 kJ/mol (109%) too favourable for the four in which HF replaces a borate's OH, and 6 (47%) off on average for the rest.", "Against the NBS tables (Wagman et al., J. Phys. Chem. Ref. Data 11, Suppl. 2, 1982), ωB97M-V in SMD hydrates a lone HF 14 kJ/mol (43%) too weakly, and a water 4 kJ/mol (16%) too strongly, which by itself makes the side with HF too high."], "members": [{"member": "Si(GeH₃)₃–GeH₃", "ωB97M-V": -72.3, "PBE0-D3(BJ)": -52.2, "r²SCAN-D4": -69.0, "LC-ωPBE-D3(BJ)": -60.0, "CCSD(T)": -64.9, "ωB97M-V in C-PCM": -71.3}, {"member": "Si(OSiH₃)(GeH₃)₂–GeH₃", "ωB97M-V": -119.1, "PBE0-D3(BJ)": -98.7, "r²SCAN-D4": -115.8, "LC-ωPBE-D3(BJ)": -107.1, "CCSD(T)": -112.6, "ωB97M-V in C-PCM": -119.3}, {"member": "Si(OSiH₃)₂(GeH₃)–GeH₃", "ωB97M-V": -145.7, "PBE0-D3(BJ)": -126.3, "r²SCAN-D4": -143.9, "LC-ωPBE-D3(BJ)": -134.3, "CCSD(T)": -140.7, "ωB97M-V in C-PCM": -146.0}, {"member": "Si(OSiH₃)₃–GeH₃", "ωB97M-V": -142.6, "PBE0-D3(BJ)": -125.6, "r²SCAN-D4": -144.2, "LC-ωPBE-D3(BJ)": -130.9, "CCSD(T)": -141.5, "ωB97M-V in C-PCM": -144.8}], "agreement": {"margin": 4.0, "all methods": {"on_each_member's_sign": {"agree": 4, "disagree": 0}, "on_each_pair's_order": {"agree": 5, "disagree": 0, "too_close_to_tell": 1}}, "PBE0-D3(BJ) against ωB97M-V": {"on_each_member's_sign": {"agree": 4, "disagree": 0}, "on_each_pair's_order": {"agree": 5, "disagree": 0, "too_close_to_tell": 1}, "mean_difference": 19.2, "mean_absolute_difference_as_percent_of_the_mean_size": 16.0, "mean_absolute_difference_in_changes_between_members_as_percent_of_their_mean_size": 4.5}, "r²SCAN-D4 against ωB97M-V": {"on_each_member's_sign": {"agree": 4, "disagree": 0}, "on_each_pair's_order": {"agree": 5, "disagree": 0, "too_close_to_tell": 1}, "mean_difference": 1.7, "mean_absolute_difference_as_percent_of_the_mean_size": 2.1, "mean_absolute_difference_in_changes_between_members_as_percent_of_their_mean_size": 6.6}, "LC-ωPBE-D3(BJ) against ωB97M-V": {"on_each_member's_sign": {"agree": 4, "disagree": 0}, "on_each_pair's_order": {"agree": 5, "disagree": 0, "too_close_to_tell": 1}, "mean_difference": 11.8, "mean_absolute_difference_as_percent_of_the_mean_size": 9.9, "mean_absolute_difference_in_changes_between_members_as_percent_of_their_mean_size": 1.2}, "CCSD(T) against ωB97M-V": {"on_each_member's_sign": {"agree": 4, "disagree": 0}, "on_each_pair's_order": {"agree": 5, "disagree": 0, "too_close_to_tell": 1}, "mean_difference": 5.0, "mean_absolute_difference_as_percent_of_the_mean_size": 4.2, "mean_absolute_difference_in_changes_between_members_as_percent_of_their_mean_size": 8.4}, "ωB97M-V in C-PCM against ωB97M-V": {"on_each_member's_sign": {"agree": 4, "disagree": 0}, "on_each_pair's_order": {"agree": 5, "disagree": 0, "too_close_to_tell": 1}, "mean_difference": -0.425, "mean_absolute_difference_as_percent_of_the_mean_size": 0.8, "mean_absolute_difference_in_changes_between_members_as_percent_of_their_mean_size": 4.0}}}]}